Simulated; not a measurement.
{"formula": "HgZnS2", "space_group": "Cm", "property": "point defect", "of": {"defect": "La on Hg's site", "site": ["Hg", "2a", 0.2428, 0, 0.7271]}, "method": {"name": "r²SCAN supercell at one k-point, searched from several starting structures in PBEsol, corrected for its size, and set against HSE06's band edges", "program": "VASP 6.6.1, with our DFT code for the band edges and the permittivity, and pydefect 0.10.1 for the correction"}, "notes": ["Only the nearest neighbours are listed, so longer bonds may be left out."], "caution": "The crystal's structure or ground state is in some doubt; see the notes after the results.", "values": {"host_band_gap_eV": 1.52, "stable_charges": [1, 0], "transition_levels": [{"charges": "+1/0", "above_valence_band_eV": 1.51, "below_conduction_band_eV": 0.01, "kind": "shallow donor"}], "formation_energy_with_fermi_level_at_valence_band_top_eV": {"+1": 0.32, "0": 1.83}, "formation_energy_with_fermi_level_in_mid_gap_eV": 1.08, "growth_for_these_energies": {"favours_the_defect": "most", "chemical_potentials_from_elements_at_0_K_eV": {"La": -5.57, "Hg": 0.0}, "in_equilibrium_with": ["the phases into which the crystal would decompose, in its place", "elemental Hg", "solid HgS from the Materials Project", "solid La₂S₃ from the Materials Project"]}}, "structure": {"cell": {"a": 13.21, "b": 3.96, "c": 6.98, "beta": 99.4}, "sites": [["Hg", "2a", 0, 0, 0], ["Hg", "2a", 0.2428, 0, 0.7271], ["Zn", "2a", 0.4916, 0, 0.4785], ["Zn", "2a", 0.7483, 0, 0.2392], ["S", "2a", 0.1968, 0, 0.0686], ["S", "2a", 0.4386, 0, 0.7799], ["S", "2a", 0.6703, 0, 0.5165], ["S", "2a", 0.9279, 0, 0.317]], "relaxed_in": "r²SCAN", "starting_structure": "a calculated one from the Alexandria database"}, "ground_state": {"method": "r²SCAN", "program": "our DFT code", "energy_above_hull_meV_per_atom": 29, "magnetic_order": "none"}, "notes_on_the_results": {"notes": ["Charges from +1 to −1 were calculated, in a supercell of 48 atoms whose images lie 10.6 Å apart. There, at one mean-value k-point, away from Γ, VASP relaxed ten defect structures with PBEsol, and then, with r²SCAN, the best at each charge that the defect held. A relaxation stops, often at its first step in the second functional, once it is predicted to gain under 4 meV more in the first or 8 meV in the second, and that gain is counted. One that runs out of steps may have up to 50 meV left. The size correction (after Kumagai and Oba) uses a static permittivity of 12.5 to 16.0 by axis. Of two sites it is on the one that is lowest at a charge of +1, by 0.02 eV in PBEsol. Its other charges were started only there, and on another site its levels may differ.", "Aligned by the mean electrostatic potential, HSE06's valence-band top lies 0.38 eV below r²SCAN's, and its conduction-band bottom 0.24 eV above r²SCAN's, whose gap is 0.90 eV with the supercell's settings. These values leave out spin–orbit coupling, which hardly changes the ground state's gap. Unless it is said below, a deep level stays put while those edges move, so its depth changes by that edge's shift.", "The level (+1/0) is shallow: no deeper state of its electron was found by a search that began in PBEsol, and a hydrogen-like model with a calculated band mass of 0.13 free-electron masses binds it by under 0.01 eV.", "At a charge of +1, it has 4 S at 2.74 Å, where Hg had 4 S at 2.56 Å.", "These energies put the crystal 29 meV per atom above its competing phases of other formulas, which is within the functional's error, so it is taken as level with them, which narrows the chemical potentials' range or fixes them.", "Where La has a partly filled d or f shell, its levels are less sure, since r²SCAN misplaces such a shell. At a charge of −1 the extra electrons spread widely from each of the search's usual starting structures that settled in PBEsol, whose conduction band lies too low. So three distorted starting structures were relaxed again at a k-point where that band lies 0.49 eV higher. The lowest structure that kept those electrons localised gave no such state back at the usual k-point, with its atoms held. A DX centre isn't ruled out.", "The remaining notes are on the crystal's structure and ground state.", "Without spin–orbit coupling, a narrow gap in r²SCAN of a compound of Sb, Te, Hg or Tl can be too wide as well as too narrow."], "on_the_method": {"known_error": "Twenty donors' levels were 0.15 eV from measured ones on average, but the seven deeper than 0.1 eV were 0.4 off and the worst 1.4; formation energies were 0.5 eV off for Schottky and Frenkel pairs, nearly all in halides, and a like calculation of neutral oxygen vacancies was 0.8 eV off."}}, "run_times": {"this_property": ["Our DFT code, r²SCAN single point (8 atoms, 60 k-points): 12 s on 4 vCPUs (Intel Xeon).", "Our DFT code, HSE06 single point (8 atoms, 80 k-points): 56 s on 16 vCPUs (Intel Xeon).", "Our DFT code, r²SCAN single point with band energies (8 atoms, 135 k-points, bands at 4 k-points): 21 s on 4 vCPUs (Intel Xeon).", "Our DFT code, r²SCAN DFPT Γ-point phonons, permittivity and Born charges with their ground state (8 atoms, 128 k-points, further k-points of its own for the field's response): 67 s on 16 vCPUs (AMD EPYC).", "pydefect, finite-size charge corrections, 10 runs: 2 to 4 s each on 4 vCPUs, summing to 22 s.", "Its runs, timed or not, include those on the perfect crystal, and any on an element, but not those behind its hull of competing phases."]}}